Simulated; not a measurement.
{"formula": "Nb3Pb", "space_group": "Pm-3n", "property": "relaxed structure and ground state", "method": {"name": "PBE0", "program": "dft", "in_general": "The crystal is relaxed with density functional theory in a plane-wave PAW code, using PBE0, a hybrid functional with a quarter of exact exchange, with spin. DFT starts from a learned potential's guess (PET-MAD or PET-OMat) where that lies near the starting structure, and from the starting structure too where the guess goes far. A few collinear magnetic orders are tried wherever a moment survives, and the relaxation keeps the starting symmetry unless such an order lowers it. All this is at 0 K, for perfectly ordered crystals, without zero-point energy, spin–orbit coupling, a Hubbard U or long-range dispersion forces. Here r²SCAN relaxes each crystal first and searches its magnetic orders. PBE0 then relaxes it again on a coarser k-mesh, and its energy is corrected to the usual mesh by the change that r²SCAN shows between the two. In HSE06, where we tested it, that leaves an error of about 2 meV per atom in an insulator, and up to 20 in a metal. Where both functionals give a crystal no moments and a gap of over 0.15 eV, and r²SCAN shows that the coarser mesh displaces its structure, that is corrected in the same way."}, "notes": ["PBE0 began from r²SCAN's result, and ran on a coarser k-mesh. Its energy is corrected to the usual mesh by the change that r²SCAN shows between the two, which in a metal leaves it uncertain by 5 to 20 meV per atom."], "values": {"volume_Å3_per_atom": 18.91, "density_g_per_cm3": 10.67, "formation_energy_eV_per_atom": -0.039, "band_gap_eV": 0.0, "magnetic_order": "ferromagnetic", "net_spin_moment_μB_per_formula_unit": 0.71, "largest_atomic_spin_moment_μB": 0.13}, "structure": {"cell": {"a": 5.328}, "sites": [["Nb", "6c", 0.25, 0, 0.5], ["Pb", "2a", 0, 0, 0]], "relaxed_in": "PBE0", "starting_structure": "a measured one from the Crystallography Open Database", "before_relaxation": {"space_group": "Pm-3n", "cell": {"a": 5.27}, "sites": [["Nb", "6c", 0.25, 0, 0.5], ["Pb", "2a", 0, 0, 0]]}}, "measured": ["Measured at an unlisted temperature: a = 5.270 Å (Monatshefte für Chemie 94, 473, 1963; COD 1523834). The relaxed volume is 3.3% larger."], "notes_on_the_results": {"notes": ["Relaxed Nb₃Pb: space group Pm-3n, 8 atoms in the primitive cell, 18.91 Å³ per atom, 10.67 g/cm³", "Neighbours: Nb has 10 Nb (2 at 2.66 and 8 at 3.26 Å) and 4 Pb at 2.98 Å. Pb has 12 Nb at 2.98 Å [icosahedron].", "Formation energy: −0.039 eV per atom, from bcc Nb (space group Im-3m) and fcc Pb (space group Fm-3m).", "Magnetism: ferromagnetic, with a net moment of 0.71 μB per formula unit (μ₀M = 0.110 T). The moments within atomic spheres, whose radii are about 0.4 of each atom's shortest bond and so grow with it, are Nb 0.13 μB. This order is the lowest that a search in r²SCAN found from seven collinear starts.", "r²SCAN had relaxed the crystal to 19.16 Å³ per atom.", "Band gap (PBE0): none, so it is a metal."]}, "run_times": {"this_calculation": ["r²SCAN single point, 11 runs: from 6 s (8 atoms, 256 k-points, light settings) to 31 s (8 atoms, 686 k-points, spin-polarised) on 4 vCPUs, summing to 3.2 min.", "r²SCAN single point (16 atoms, 128 k-points, spin-polarised, light settings): 11 s on 16 vCPUs (Intel Xeon).", "r²SCAN relaxation, 2 runs (8 atoms, 256 k-points, spin-polarised, 4 steps): 14 to 35 s each on 4 vCPUs.", "PBE0 relaxation (8 atoms, 5×5×5 k-mesh, spin-polarised, 5 steps): 8.8 min on 16 vCPUs (AMD EPYC).", "Together these used 2.7 vCPU-hours."]}}